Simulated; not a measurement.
{"subject": "A step of wet etching: the Si–O bond of Si(OH)₃–OSiH₃, attacked in water by H₃PO₄, with 6 further water molecules", "context": "The cluster is a free molecule that stands for one site of SiO₂, with no lattice to hold it. The etchant is met in hot phosphoric acid. Clusters and etchants are crossed systematically, so this needn't be a workable etch, and one step's rate isn't a film's etch rate.", "cluster_smiles": "O[Si:1](O)(O)[O:2][SiH3]", "etchant_smiles": "[OH:3]P(O)(O)=O", "numbered_atoms": "1 is the centre, 2 leaves it, and 3 or an atom like it attacks. Protons on N, O, S and halogens are free to move, so the names are of the starting forms.", "total_charge": 0, "method": {"search": "A learned potential (OrbMol-v2), with a correction for the solvent that we fitted to DFT, searched at random for the complexes, intermediates and saddles, with protons passing directly or by way of the other molecules. It kept only paths on which the named etchant breaks the named bond, though a water may bind the centre too, and which leave the cluster's other bonds whole. So an attack by another of the molecules, on another bond or on a capping group may be faster. Most of that search ran on a quicker network that we taught to copy the potential, which then refined the lowest. All structures are closed shells, so no path by way of radicals, or of the solid's own electrons and holes, was searched.", "structures_and_vibrations": "B3LYP-D4 in PySCF, in a C-PCM continuum of water with SMD's radii (but at least 2 Å for metals), then converged the lowest candidates, followed each saddle downhill to both its ends by relaxations in short steps, and gave the vibrations, by differences of its forces. Its basis is def2-SVP on H to F, and def2-TZVP on heavier atoms without the main groups' f functions, with diffuse functions on N, chalcogens and halogens. Every structure, vibration and energy here is from DFT or beyond. ", "energies": "Final energies are single points by PySCF, in the def2-TZVPD basis with density fitting, in SMD's continuum of water at 25 °C, with SMD18's radii for Br and I and at least 2 Å for each metal. Elements past Kr have def2's scalar-relativistic core potentials, and there is no other relativity, no spin–orbit coupling and no counterpoise correction. The second continuum is C-PCM, with 1.2 times the van der Waals radii (1.32 Å for H, and at least 2.4 Å for metals) and no surface tensions. The values in a vacuum are on the same structures. There most ions with two or more negative charges don't bind their last electrons, which only the basis holds in. CCSD(T) is a composite estimate of its basis limit in a vacuum, with ωB97M-V's solvation energy added: Hartree–Fock in quadruple zeta, MP2's correlation extrapolated from triple and quadruple zeta (both by PySCF), and Psi4's DLPNO-CCSD(T) less its local MP2 in triple zeta, with its normal cut-offs, but for a tight one on pairs and looser ones on triples. The bases are jun-cc-pV(n+d)Z for H, B to F and Al to Cl, cc-pwCVnZ for the d block, and aug-cc-pwCVnZ less its highest diffuse shell for the heavier p block, with core potentials from Cu on. The d block's outer cores and the heavier p block's d shells are correlated, and other cores are frozen. On 14 small reactions of ours, the local approximation was 0.014 eV (0.6% of their mean size) from canonical CCSD(T) on average, and at most 0.04 eV (3%), and bound every complex a little too weakly.", "charges_and_bond_orders": "Charges, Wiberg's bond orders (both in intrinsic atomic orbitals) and frontier levels are ωB97M-V's in SMD. Atoms are numbered by their lines in that point's own structure, and angles are in degrees.", "free_energies": "A free energy adds to each method's energy the zero-point and thermal terms of a rigid rotor and harmonic oscillator, with Grimme's free-rotor entropy for soft modes, at 1 mol/L. Each state is the lowest arrangement that was found for it, with no symmetry number or entropy of conformers, so values are for one bond. Changes of conformer and of hydrogen bonds, the moves of protons away from an intermediate's centre or within the reactants' and products' complexes, and a metal's uptake of water are all taken to be fast.", "barriers_and_rates": "The barrier is the largest rise in free energy along the path, from the separate reactants, their complex, or any intermediate that is reached before that rise's top. B3LYP-D4, with estimated thermal terms, judges which minima off the path are so reached. But where such a minimum seemed deep enough to raise the barrier, and its way in lay within about 30 kJ/mol of that top, ωB97M-V at 25 °C settles it for all methods. Every method's barrier is along the path that is lowest by ωB97M-V, which needn't be its own lowest. Rates are Eyring's, with no tunnelling or recrossing. The continuum is that of pure water at 25 °C at every temperature, which is a rough stand-in for a hot or concentrated bath, and its own entropy is counted in the energy. Bringing molecules together costs a gas's entropy here, so a barrier from the separate reactants probably grows too fast with temperature, by roughly 15 kJ/mol in 100 K, and these rates give no reliable activation energy."}, "known_errors": "These calculations missed their check against measurements, in every method. On 31 measured rates of molecules in water, ωB97M-V's barriers are 13 kJ/mol (17%) off on average, which is over a hundredfold in rate. It orders 49 of 53 clearly different pairs of molecules' rates rightly, but its differences are about as far off as the measured ones are large. Against 19 etch rates of Si, Ge and their compounds, each taken as one site's barrier, it's 27 kJ/mol (30%) off, and orders only 16 of 21 clear pairs rightly, so it doesn't predict selectivities. Its 22 activation energies are 30 kJ/mol (51%) too low on average. No molecule tested an oxidation, fluoride's attack on Si, or any bond of Si or Ge but Si–O, and nothing tested HfO₂, ZrO₂, a low-k film or any III–V compound but AlN. For Si–O bonds, ωB97M-V's barriers are 13 kJ/mol (19%) too high on average for four methylsiloxanes with H₃O⁺ and OH⁻, but 30 (30%) too low against six etch rates of silica. In our own tests, three new searches in place of the one, with an earlier and less thorough way of following them up, moved 102 barriers by 4 kJ/mol (6%) on average, 13 of them by over 10, and by at most 26. Converging and vibrating the structures again in a triple-zeta basis on every atom moved 21 smaller cases' barriers by 1.2 kJ/mol (1.4%) on average, and by at most 4. The forces leave out the grid's response. Adding it, on a finer grid, moved 34 structures' free energies by 0.3 kJ/mol on average (0.4% of a typical barrier), and by at most 3.", "separate_reactants": {"about": "The zero of every level is the cluster alone at 1 mol/L, and the etchant together with its waters at 1 mol/L, each in the continuum.", "cluster": {"centre": "Si2", "centre's_charge": 1.97, "centre's_neighbours": [{"atoms": "Si2–O5", "group": "O(Si), which leaves", "length_ang": 1.618, "bond_order": 0.72, "charge": -1.03, "hydrogen_bonds_accepted": 0}, {"atoms": "Si2–O1", "group": "OH", "length_ang": 1.633, "bond_order": 0.75, "charge": -0.91, "hydrogen_bonds_accepted": 0, "angle_from_the_leaving_atom": 112}, {"atoms": "Si2–O3", "group": "OH", "length_ang": 1.638, "bond_order": 0.75, "charge": -0.92, "hydrogen_bonds_accepted": 0, "angle_from_the_leaving_atom": 105}, {"atoms": "Si2–O4", "group": "OH", "length_ang": 1.633, "bond_order": 0.75, "charge": -0.91, "hydrogen_bonds_accepted": 0, "angle_from_the_leaving_atom": 112}], "highest_filled_eV": -11.136, "lowest_empty_eV": 0.59}, "etchant_with_its_waters": {"molecules": "H₃PO₄ + 6 H₂O", "highest_filled_eV": -11.023}}, "mechanism": "associative: the centre takes a new group, and the bond breaks afterwards", "lowest_path_found": [{"point": "the reactants' complex", "molecules": "Si₂H₆O₄ + H₃PO₄ + 6 H₂O", "free_energy_at_25_C_kJ_per_mol": {"ωB97M-V": 19.0, "PBE0-D3(BJ)": 12.9, "r²SCAN-D4": 11.7, "LC-ωPBE-D3(BJ)": 20.9, "ωB97M-V in C-PCM": 19.8}, "energy_without_thermal_terms_by_ωB97M-V_kJ_per_mol": -53.5, "centre": "Si2", "centre's_charge": 1.94, "centre's_neighbours": [{"atoms": "Si2–O5", "group": "O(Si), which leaves", "length_ang": 1.618, "bond_order": 0.74, "charge": -1.01, "hydrogen_bonds_accepted": 0}, {"atoms": "Si2–O1", "group": "OH", "length_ang": 1.644, "bond_order": 0.73, "charge": -0.88, "hydrogen_bonds_accepted": 1, "angle_from_the_leaving_atom": 110}, {"atoms": "Si2–O3", "group": "OH", "length_ang": 1.632, "bond_order": 0.76, "charge": -0.92, "hydrogen_bonds_accepted": 1, "angle_from_the_leaving_atom": 107}, {"atoms": "Si2–O4", "group": "OH", "length_ang": 1.633, "bond_order": 0.74, "charge": -0.89, "hydrogen_bonds_accepted": 1, "angle_from_the_leaving_atom": 112}]}, {"point": "saddle 1", "what": "Between the two ends of its descents, Si2–O11 forms.", "unstable_mode_per_cm": "124i", "that_mode_mostly_changes": ["Si2–O11"], "free_energy_at_25_C_kJ_per_mol": {"ωB97M-V": 59.0, "PBE0-D3(BJ)": 56.7, "r²SCAN-D4": 52.3, "LC-ωPBE-D3(BJ)": 61.5, "ωB97M-V in C-PCM": 66.5}, "energy_without_thermal_terms_by_ωB97M-V_kJ_per_mol": -25.0, "centre": "Si2", "centre's_charge": 1.89, "centre's_neighbours": [{"atoms": "Si2–O5", "group": "O(Si), which leaves", "length_ang": 1.673, "bond_order": 0.64, "charge": -1.03, "hydrogen_bonds_accepted": 0}, {"atoms": "Si2–O1", "group": "OH", "length_ang": 1.653, "bond_order": 0.72, "charge": -0.89, "hydrogen_bonds_accepted": 1, "angle_from_the_leaving_atom": 98}, {"atoms": "Si2–O3", "group": "OH", "length_ang": 1.661, "bond_order": 0.71, "charge": -0.89, "hydrogen_bonds_accepted": 1, "angle_from_the_leaving_atom": 97}, {"atoms": "Si2–O4", "group": "OH", "length_ang": 1.665, "bond_order": 0.7, "charge": -0.87, "hydrogen_bonds_accepted": 1, "angle_from_the_leaving_atom": 100}, {"atoms": "Si2–O11", "group": "O(P)", "length_ang": 2.217, "bond_order": 0.25, "charge": -1.03, "hydrogen_bonds_accepted": 0, "angle_from_the_leaving_atom": 175}]}, {"point": "intermediate 1", "what": "an adduct", "molecules": "Si₂H₈PO₈⁻ + H₃O⁺ + 5 H₂O", "free_energy_at_25_C_kJ_per_mol": {"ωB97M-V": 54.4, "PBE0-D3(BJ)": 48.8, "r²SCAN-D4": 44.6, "LC-ωPBE-D3(BJ)": 53.3, "ωB97M-V in C-PCM": 61.0}, "energy_without_thermal_terms_by_ωB97M-V_kJ_per_mol": -33.8, "centre": "Si2", "centre's_charge": 1.86, "centre's_neighbours": [{"atoms": "Si2–O5", "group": "O(Si), which leaves", "length_ang": 1.739, "bond_order": 0.57, "charge": -1.04, "hydrogen_bonds_accepted": 0}, {"atoms": "Si2–O1", "group": "OH", "length_ang": 1.68, "bond_order": 0.68, "charge": -0.89, "hydrogen_bonds_accepted": 1, "angle_from_the_leaving_atom": 92}, {"atoms": "Si2–O3", "group": "OH", "length_ang": 1.687, "bond_order": 0.67, "charge": -0.88, "hydrogen_bonds_accepted": 1, "angle_from_the_leaving_atom": 92}, {"atoms": "Si2–O4", "group": "OH", "length_ang": 1.686, "bond_order": 0.67, "charge": -0.87, "hydrogen_bonds_accepted": 1, "angle_from_the_leaving_atom": 93}, {"atoms": "Si2–O11", "group": "O(P)", "length_ang": 1.847, "bond_order": 0.46, "charge": -0.98, "hydrogen_bonds_accepted": 0, "angle_from_the_leaving_atom": 176}]}, {"point": "saddle 2", "what": "Between the two ends of its descents, H34 moves from O15 to O5.", "unstable_mode_per_cm": "329i", "that_mode_mostly_changes": ["O15–H34", "O5–H34"], "free_energy_at_25_C_kJ_per_mol": {"ωB97M-V": 60.1, "PBE0-D3(BJ)": 59.4, "r²SCAN-D4": 52.2, "LC-ωPBE-D3(BJ)": 60.2, "ωB97M-V in C-PCM": 66.9}, "energy_without_thermal_terms_by_ωB97M-V_kJ_per_mol": -17.9, "note": "By ωB97M-V, with the thermal terms, it lies under a neighbouring minimum, and so is no barrier from that side.", "centre": "Si2", "centre's_charge": 1.87, "centre's_neighbours": [{"atoms": "Si2–O5", "group": "OH(Si), which leaves", "length_ang": 1.841, "bond_order": 0.43, "charge": -0.88, "hydrogen_bonds_accepted": 0}, {"atoms": "Si2–O1", "group": "OH", "length_ang": 1.679, "bond_order": 0.68, "charge": -0.87, "hydrogen_bonds_accepted": 1, "angle_from_the_leaving_atom": 88}, {"atoms": "Si2–O3", "group": "OH", "length_ang": 1.667, "bond_order": 0.71, "charge": -0.88, "hydrogen_bonds_accepted": 1, "angle_from_the_leaving_atom": 88}, {"atoms": "Si2–O4", "group": "OH", "length_ang": 1.657, "bond_order": 0.71, "charge": -0.9, "hydrogen_bonds_accepted": 0, "angle_from_the_leaving_atom": 88}, {"atoms": "Si2–O11", "group": "O(P)", "length_ang": 1.807, "bond_order": 0.51, "charge": -0.99, "hydrogen_bonds_accepted": 0, "angle_from_the_leaving_atom": 179}], "other_changing_bonds": [{"atoms": "O5–H34", "length_ang": 1.145, "bond_order": 0.48}, {"atoms": "O15–H34", "length_ang": 1.29, "bond_order": 0.35}]}, {"point": "intermediate 2", "what": "an adduct", "molecules": "Si₂H₉PO₈ + 6 H₂O", "free_energy_at_25_C_kJ_per_mol": {"ωB97M-V": 61.2, "PBE0-D3(BJ)": 62.7, "r²SCAN-D4": 56.9, "LC-ωPBE-D3(BJ)": 62.6, "ωB97M-V in C-PCM": 67.0}, "energy_without_thermal_terms_by_ωB97M-V_kJ_per_mol": -20.0, "centre": "Si2", "centre's_charge": 1.87, "centre's_neighbours": [{"atoms": "Si2–O5", "group": "OH(Si), which leaves", "length_ang": 1.868, "bond_order": 0.41, "charge": -0.85, "hydrogen_bonds_accepted": 0}, {"atoms": "Si2–O1", "group": "OH", "length_ang": 1.665, "bond_order": 0.71, "charge": -0.88, "hydrogen_bonds_accepted": 1, "angle_from_the_leaving_atom": 87}, {"atoms": "Si2–O3", "group": "OH", "length_ang": 1.675, "bond_order": 0.69, "charge": -0.87, "hydrogen_bonds_accepted": 1, "angle_from_the_leaving_atom": 87}, {"atoms": "Si2–O4", "group": "OH", "length_ang": 1.655, "bond_order": 0.71, "charge": -0.9, "hydrogen_bonds_accepted": 0, "angle_from_the_leaving_atom": 86}, {"atoms": "Si2–O11", "group": "O(P)", "length_ang": 1.79, "bond_order": 0.52, "charge": -0.99, "hydrogen_bonds_accepted": 0, "angle_from_the_leaving_atom": 178}], "imaginary_modes_counted_as_real_per_cm": ["102i"]}, {"point": "saddle 3", "what": "Between the two ends of its descents, Si2–O5 breaks.", "unstable_mode_per_cm": "116i", "that_mode_mostly_changes": ["Si2–O5"], "free_energy_at_25_C_kJ_per_mol": {"ωB97M-V": 65.3, "PBE0-D3(BJ)": 72.2, "r²SCAN-D4": 67.4, "LC-ωPBE-D3(BJ)": 70.9, "ωB97M-V in C-PCM": 72.8}, "energy_without_thermal_terms_by_ωB97M-V_kJ_per_mol": -3.0, "centre": "Si2", "centre's_charge": 1.9, "centre's_neighbours": [{"atoms": "Si2–O5", "group": "OH(Si), which leaves", "length_ang": 2.296, "bond_order": 0.19, "charge": -0.87, "hydrogen_bonds_accepted": 0}, {"atoms": "Si2–O1", "group": "OH", "length_ang": 1.64, "bond_order": 0.75, "charge": -0.91, "hydrogen_bonds_accepted": 0, "angle_from_the_leaving_atom": 82}, {"atoms": "Si2–O3", "group": "OH", "length_ang": 1.661, "bond_order": 0.7, "charge": -0.88, "hydrogen_bonds_accepted": 1, "angle_from_the_leaving_atom": 81}, {"atoms": "Si2–O4", "group": "OH", "length_ang": 1.625, "bond_order": 0.77, "charge": -0.92, "hydrogen_bonds_accepted": 0, "angle_from_the_leaving_atom": 79}, {"atoms": "Si2–O11", "group": "O(P)", "length_ang": 1.699, "bond_order": 0.6, "charge": -0.98, "hydrogen_bonds_accepted": 0, "angle_from_the_leaving_atom": 179}], "other_imaginary_modes_counted_as_real_per_cm": ["30i", "18i"]}, {"point": "the products' complex", "molecules": "SiH₄PO₇⁻ + SiH₄O + H₃O⁺ + 5 H₂O", "free_energy_at_25_C_kJ_per_mol": {"ωB97M-V": 35.2, "PBE0-D3(BJ)": 27.9, "r²SCAN-D4": 26.7, "LC-ωPBE-D3(BJ)": 35.0, "ωB97M-V in C-PCM": 48.3}, "energy_without_thermal_terms_by_ωB97M-V_kJ_per_mol": -44.8, "centre": "Si2", "centre's_charge": 1.94, "centre's_neighbours": [{"atoms": "Si2–O5", "group": "OH(Si), which leaves", "length_ang": 4.436, "bond_order": 0, "charge": -0.9, "hydrogen_bonds_accepted": 1}, {"atoms": "Si2–O1", "group": "OH", "length_ang": 1.639, "bond_order": 0.74, "charge": -0.91, "hydrogen_bonds_accepted": 1}, {"atoms": "Si2–O3", "group": "OH", "length_ang": 1.622, "bond_order": 0.79, "charge": -0.93, "hydrogen_bonds_accepted": 0}, {"atoms": "Si2–O4", "group": "OH", "length_ang": 1.619, "bond_order": 0.79, "charge": -0.93, "hydrogen_bonds_accepted": 0}, {"atoms": "Si2–O11", "group": "O(P)", "length_ang": 1.654, "bond_order": 0.65, "charge": -0.99, "hydrogen_bonds_accepted": 0}]}], "barrier": {"at_25_C_kJ_per_mol": {"ωB97M-V": 65.3, "PBE0-D3(BJ)": 72.2, "r²SCAN-D4": 67.4, "LC-ωPBE-D3(BJ)": 70.9, "ωB97M-V in C-PCM": 72.8}, "range_over_the_methods_kJ_per_mol": 7.5, "that_range_as_percent_of_ωB97M-V's_barrier": 11, "by_ωB97M-V_it_runs": "from the separate reactants to saddle 3", "its_parts_by_ωB97M-V_kJ_per_mol": {"energy_in_a_vacuum": 11.4, "the_continuum": -14.4, "zero_point_energy": 11.0, "thermal_enthalpy": -0.5, "minus_T_times_entropy": 57.8}, "the_same_rise_by_the_structures'_B3LYP-D4_kJ_per_mol": 68.6}, "rates": [{"celsius": 25, "barrier_by_ωB97M-V_kJ_per_mol": 65.3, "log10_of_the_rate_per_second_with_1_mol_per_L_of_etchant": {"ωB97M-V": 1.4, "PBE0-D3(BJ)": 0.1, "r²SCAN-D4": 1.0, "LC-ωPBE-D3(BJ)": 0.4, "ωB97M-V in C-PCM": 0.0}, "log10_of_the_dilute_rate_constant_from_the_separate_reactants_by_ωB97M-V_L_per_mol_s": 1.4}, {"celsius": 80, "barrier_by_ωB97M-V_kJ_per_mol": 76.1, "log10_of_the_rate_per_second_with_1_mol_per_L_of_etchant": {"ωB97M-V": 1.6, "PBE0-D3(BJ)": 0.6, "r²SCAN-D4": 1.3, "LC-ωPBE-D3(BJ)": 0.8, "ωB97M-V in C-PCM": 0.5}}, {"celsius": 160, "barrier_by_ωB97M-V_kJ_per_mol": 91.8, "log10_of_the_rate_per_second_with_1_mol_per_L_of_etchant": {"ωB97M-V": 1.9, "PBE0-D3(BJ)": 1.1, "r²SCAN-D4": 1.6, "LC-ωPBE-D3(BJ)": 1.2, "ωB97M-V in C-PCM": 1.0}}], "another_path": {"mechanism": "associative: the centre takes a new group, and the bond breaks afterwards", "points": ["the reactants' complex", "saddle 1", "intermediate 1", {"point": "saddle 4", "what": "Between the two ends of its descents, Si2–O5 breaks and H26 moves from O10 to O5.", "unstable_mode_per_cm": "733i", "that_mode_mostly_changes": ["O5–H26", "O10–H26"], "free_energy_at_25_C_kJ_per_mol": {"ωB97M-V": 77.6, "PBE0-D3(BJ)": 72.8, "r²SCAN-D4": 65.6, "LC-ωPBE-D3(BJ)": 73.1, "ωB97M-V in C-PCM": 83.5}, "energy_without_thermal_terms_by_ωB97M-V_kJ_per_mol": 6.2, "centre": "Si2", "centre's_charge": 1.87, "centre's_neighbours": [{"atoms": "Si2–O5", "group": "OH(Si), which leaves", "length_ang": 1.879, "bond_order": 0.43, "charge": -0.92, "hydrogen_bonds_accepted": 0}, {"atoms": "Si2–O1", "group": "OH", "length_ang": 1.756, "bond_order": 0.56, "charge": -0.85, "hydrogen_bonds_accepted": 1, "angle_from_the_leaving_atom": 175}, {"atoms": "Si2–O3", "group": "OH", "length_ang": 1.667, "bond_order": 0.72, "charge": -0.9, "hydrogen_bonds_accepted": 0, "angle_from_the_leaving_atom": 86}, {"atoms": "Si2–O4", "group": "OH", "length_ang": 1.658, "bond_order": 0.72, "charge": -0.89, "hydrogen_bonds_accepted": 1, "angle_from_the_leaving_atom": 91}, {"atoms": "Si2–O11", "group": "O(P)", "length_ang": 1.691, "bond_order": 0.6, "charge": -0.98, "hydrogen_bonds_accepted": 0, "angle_from_the_leaving_atom": 88}], "other_changing_bonds": [{"atoms": "O5–H26", "length_ang": 1.207, "bond_order": 0.41}, {"atoms": "O10–H26", "length_ang": 1.208, "bond_order": 0.42}]}, "the products' complex"], "barrier_at_25_C_kJ_per_mol": {"ωB97M-V": 77.6, "PBE0-D3(BJ)": 72.8, "r²SCAN-D4": 65.6, "LC-ωPBE-D3(BJ)": 73.1, "ωB97M-V in C-PCM": 83.5}}, "net_reaction": {"about": "That bond's reaction with the neutral reagent, between separate molecules in the continuum with no explicit water, each at 1 mol/L but for water, which is pure. Against eight measured equilibria, ωB97M-V's net reactions are 28 kJ/mol (109%) too favourable for the four in which HF replaces a borate's OH, and 6 (47%) off on average for the rest.", "smiles": "O=P(O)(O)O + O[Si](O)(O)O[SiH3] >> O=P(O)(O)O[Si](O)(O)O + O[SiH3]", "free_energy_at_25_C_kJ_per_mol": {"ωB97M-V": 12.1, "PBE0-D3(BJ)": 12.0, "r²SCAN-D4": 12.3, "LC-ωPBE-D3(BJ)": 12.2, "CCSD(T)": 12.9, "ωB97M-V in C-PCM": 11.0}, "energy_without_thermal_terms_by_ωB97M-V_kJ_per_mol": 6.0}, "other_saddles_or_held_points": {"about": "These are the structures' own B3LYP-D4 energies, with no thermal terms, above the reactants' complex. None is on the paths above.", "list": [{"between": ["intermediate 1", "an adduct"], "is_a_saddle": true, "energy_kJ_per_mol": 50.0, "changing_bonds_ang": ["O–H 1.23", "O–H 1.18"]}, {"between": ["the products' complex", "an adduct"], "is_a_saddle": true, "energy_kJ_per_mol": 62.6, "changing_bonds_ang": ["O–H 1.41", "Si–O 1.92", "O–H 1.17", "O–H 1.25", "O–H 1.07"]}, {"between": ["an adduct", "an adduct"], "is_a_saddle": true, "energy_kJ_per_mol": 64.0, "changing_bonds_ang": ["Si–O 1.93", "O–H 1.08", "O–H 1.40"]}]}, "starts_in_the_search": 9361, "doubts": ["Some of these results are doubtful; see the notes after them."], "series": ["Si–OSiH₃, with OH or F on the centre, in which what changes is the number of F groups on the centre", "Si–OSiH₃, with OH or OSiH₃ on the centre, in which what changes is the number of OSiH₃ groups on the centre", "Si(OH)₂–OSiH₃, with OH or O⁻ on the centre, in which what changes is the number of O⁻ groups on the centre", "Si(OH)₃ bound to another Si through O, in which what changes is the group that leaves", "Si–OSiH₃, with OH or CH₃ on the centre, in which what changes is the number of CH₃ groups on the centre", "Si–OSiH₃, with OH or H on the centre, in which what changes is the number of H groups on the centre", "Si–OSiH₃, with OH or NH₂ on the centre, in which what changes is the number of NH₂ groups on the centre", "Si(OH)₃ bound to SiH₃ through a bridge, in which what changes is the bridge", "Si(OH)₃–OSiH₃ with each etchant"], "structures_ang": {"the separate cluster": ["O -1.291 1.929 0.038", "Si -0.788 0.436 0.470", "O 0.247 0.451 1.739", "O -2.203 -0.311 0.795", "O 0.019 -0.307 -0.720", "Si 1.414 -0.958 -1.309", "H -0.630 2.605 -0.171", "H -0.037 0.858 2.571", "H -2.192 -1.245 1.052", "H 2.207 0.100 -1.977", "H 2.203 -1.549 -0.201", "H 1.050 -2.008 -2.287"], "the reactants' complex": ["O -0.228 -2.620 -1.305", "Si 0.499 -1.191 -1.669", "O -0.556 -0.065 -2.199", "O 1.200 -0.750 -0.262", "O 1.591 -1.400 -2.844", "Si 2.332 -0.847 -4.210", "O -2.125 -1.677 2.526", "P -0.986 -0.603 2.567", "O -0.856 -0.346 4.101", "O 0.358 -1.294 2.129", "O -1.276 0.617 1.750", "O 0.572 2.575 2.047", "O 2.064 1.697 -0.123", "O -2.634 -2.507 0.116", "O 0.737 1.613 4.627", "O -2.633 0.253 -0.605", "O 0.683 2.448 -2.410", "H -0.397 -3.247 -2.026", "H -1.371 0.102 -1.630", "H 1.564 0.198 -0.191", "H 2.818 -2.020 -4.971", "H 3.475 0.017 -3.830", "H 1.370 -0.072 -5.028", "H -2.342 -2.038 1.600", "H -0.234 0.429 4.355", "H 0.668 -1.101 1.185", "H 0.194 3.462 1.947", "H -0.175 1.944 1.880", "H 1.647 2.089 -0.927", "H 1.582 2.095 0.640", "H -1.791 -2.666 -0.368", "H -3.165 -3.311 0.016", "H 0.366 2.243 5.264", "H 0.750 2.090 3.760", "H -2.184 0.474 0.247", "H -2.908 -0.676 -0.472", "H 0.189 1.600 -2.456", "H 1.201 2.483 -3.229"], "saddle 1": ["O -1.304 0.666 0.356", "Si -0.291 1.684 1.173", "O 1.139 2.170 0.482", "O -0.353 1.622 2.836", "O -1.132 3.105 0.901", "Si -2.526 3.572 0.180", "O 0.805 -2.307 2.765", "P 0.763 -1.593 1.355", "O 1.992 -2.274 0.635", "O -0.540 -1.917 0.638", "O 0.973 -0.105 1.513", "O 2.678 -1.146 -1.638", "O -0.284 -0.617 4.442", "O 1.209 -2.960 -3.018", "O 1.400 1.147 -2.200", "O -1.275 0.304 -2.338", "O -0.934 -2.224 -1.837", "H -1.150 -0.305 0.454", "H 1.849 1.537 0.674", "H -0.862 2.349 3.227", "H -2.523 3.236 -1.267", "H -2.646 5.043 0.330", "H -3.705 2.928 0.813", "H 0.368 -1.730 3.475", "H 2.265 -1.828 -0.228", "H 1.474 -3.862 -2.778", "H 3.628 -1.005 -1.768", "H 2.232 -0.272 -1.835", "H -0.337 0.195 3.879", "H -1.202 -0.828 4.674", "H 1.868 -2.362 -2.582", "H -0.084 -2.557 -2.317", "H 1.312 1.636 -1.357", "H 0.479 0.886 -2.415", "H -2.022 0.635 -2.861", "H -1.426 0.598 -1.405", "H -1.109 -1.271 -2.138", "H -0.729 -2.153 -0.822"], "intermediate 1": ["O -1.370 0.634 0.360", "Si -0.203 1.519 1.182", "O 1.119 2.156 0.349", "O -0.249 1.605 2.866", "O -1.110 2.991 1.001", "Si -2.565 3.376 0.377", "O 0.815 -2.090 2.799", "P 0.764 -1.509 1.343", "O 2.088 -2.092 0.739", "O -0.471 -1.970 0.600", "O 0.852 0.018 1.398", "O 2.747 -1.383 -1.663", "O -0.358 -0.541 4.483", "O 1.168 -3.048 -3.092", "O 1.597 0.951 -2.090", "O -1.156 0.362 -2.341", "O -0.909 -2.181 -1.892", "H -1.261 -0.340 0.401", "H 0.953 3.076 0.095", "H -0.759 2.369 3.174", "H -2.657 3.069 -1.076", "H -2.770 4.838 0.549", "H -3.682 2.674 1.067", "H 0.320 -1.526 3.497", "H 2.336 -1.802 -0.204", "H 1.354 -3.975 -2.877", "H 3.704 -1.300 -1.794", "H 2.351 -0.476 -1.846", "H -0.366 0.288 3.933", "H -1.290 -0.770 4.620", "H 1.867 -2.519 -2.628", "H -0.086 -2.560 -2.390", "H 1.503 1.384 -1.208", "H 0.670 0.772 -2.356", "H -1.863 0.719 -2.901", "H -1.359 0.637 -1.412", "H -1.038 -1.213 -2.176", "H -0.687 -2.143 -0.887"], "saddle 2": ["O 1.728 0.474 0.530", "Si 0.354 1.193 -0.115", "O -1.126 0.430 -0.050", "O 0.452 2.759 -0.648", "O 0.010 1.867 1.564", "Si 0.035 3.474 2.054", "O -0.901 -1.326 -2.159", "P 0.502 -0.851 -2.407", "O 0.885 -0.710 -3.920", "O 1.596 -1.850 -1.898", "O 0.734 0.542 -1.757", "O 1.629 -1.391 2.473", "O 1.118 -3.099 0.282", "O -1.591 -3.050 -0.060", "O -0.408 0.185 3.274", "O -0.442 1.089 -5.254", "O -2.340 -1.030 1.848", "H 1.801 -0.664 1.822", "H -1.299 -0.169 -0.810", "H 0.661 2.872 -1.586", "H -1.032 4.245 1.384", "H 1.361 4.077 1.809", "H -0.229 3.419 3.511", "H 2.280 0.031 -0.131", "H 0.357 -0.013 -4.433", "H 1.407 -2.329 -1.001", "H 2.446 -1.498 2.983", "H 0.343 -0.458 3.174", "H 1.331 -2.573 1.085", "H 0.128 -3.161 0.268", "H -1.942 -2.452 0.633", "H -1.434 -2.463 -0.834", "H -1.205 -0.308 2.943", "H -0.189 1.084 2.376", "H -1.397 0.916 -5.236", "H -0.341 1.962 -4.841", "H -3.277 -0.817 1.973", "H -2.006 -0.406 1.153"], "intermediate 2": ["O 1.463 0.217 0.468", "Si 0.273 1.224 -0.117", "O -1.339 0.776 -0.032", "O 0.645 2.779 -0.543", "O 0.085 1.876 1.623", "Si 0.167 3.484 2.137", "O -0.707 -1.555 -2.379", "P 0.661 -0.784 -2.400", "O 0.996 -0.579 -3.914", "O 1.763 -1.511 -1.696", "O 0.426 0.633 -1.800", "O 1.630 -1.438 2.591", "O 1.284 -3.291 0.423", "O -1.319 -2.830 -0.248", "O -0.453 0.158 3.337", "O -0.589 0.940 -5.298", "O -2.295 -1.055 1.714", "H 1.678 -0.760 1.871", "H -1.683 0.410 -0.861", "H 0.835 2.928 -1.480", "H -0.852 4.296 1.444", "H 1.525 4.022 1.931", "H -0.137 3.413 3.584", "H 1.820 -0.409 -0.198", "H 0.358 0.009 -4.441", "H 1.539 -2.704 -0.324", "H 2.488 -1.407 3.043", "H 0.306 -0.474 3.281", "H 1.460 -2.757 1.226", "H -0.422 -3.074 0.097", "H -1.720 -2.269 0.454", "H -0.966 -2.036 -1.500", "H -1.209 -0.337 2.935", "H -0.146 1.140 2.372", "H -1.453 0.519 -5.443", "H -0.791 1.759 -4.817", "H -3.251 -1.000 1.862", "H -2.070 -0.313 1.099"], "saddle 3": ["O 1.212 0.273 0.665", "Si -0.256 0.716 0.085", "O -1.550 -0.019 0.823", "O -0.486 2.220 -0.487", "O -0.310 1.929 2.034", "Si -0.658 3.556 2.088", "O 1.654 -1.782 -1.897", "P 0.181 -1.565 -1.915", "O -0.639 -2.643 -1.138", "O -0.467 -1.637 -3.345", "O -0.217 -0.151 -1.375", "O 2.861 -2.683 0.386", "O 0.318 -3.433 1.069", "O -0.513 2.692 -3.116", "O 0.020 0.518 4.224", "O 0.014 0.499 -4.806", "O -0.864 -1.704 2.890", "H 3.423 -3.437 0.153", "H -2.050 -0.614 0.242", "H -0.502 2.346 -1.476", "H -1.988 3.832 1.502", "H 0.383 4.340 1.387", "H -0.672 3.945 3.521", "H 1.495 0.695 1.488", "H -0.247 -2.965 -0.226", "H -0.276 -0.846 -3.937", "H 2.504 -2.349 -0.474", "H 0.958 0.444 4.459", "H 1.276 -3.201 0.974", "H -0.040 -2.851 1.781", "H -0.356 1.923 -3.708", "H -1.365 3.058 -3.400", "H -0.234 -0.371 3.874", "H -0.188 1.427 2.898", "H 0.942 0.537 -5.094", "H -0.505 0.533 -5.627", "H -1.218 -1.111 2.185", "H -1.640 -2.121 3.295"], "the products' complex": ["O -0.983 -1.031 2.208", "Si 0.367 -1.537 1.429", "O 1.622 -1.791 2.426", "O 0.056 -2.922 0.650", "O 0.256 -0.558 -2.896", "Si 1.562 -1.267 -3.637", "O 3.035 0.610 -0.035", "P 1.481 0.990 0.033", "O 1.339 1.898 1.220", "O 1.004 1.476 -1.310", "O 0.737 -0.385 0.301", "O -1.451 -2.195 -1.506", "O -2.739 1.646 0.389", "O 2.338 0.600 3.480", "O -3.077 -0.878 0.289", "O -1.066 1.694 2.380", "O -1.459 2.483 -1.641", "H -1.050 -0.066 2.423", "H 1.963 -0.984 2.899", "H -0.503 -2.825 -0.163", "H 1.146 -2.639 -4.006", "H 1.959 -0.519 -4.856", "H 2.718 -1.311 -2.704", "H 3.283 0.055 -0.796", "H -2.898 0.629 0.273", "H 0.465 0.233 -2.326", "H -0.873 -1.598 -2.043", "H -1.835 -2.828 -2.132", "H -0.523 2.168 -1.522", "H -2.118 1.740 1.187", "H 2.065 1.184 2.733", "H 3.296 0.724 3.561", "H -2.517 -1.086 1.068", "H -2.598 -1.311 -0.459", "H -0.162 1.904 2.018", "H -1.199 2.246 3.166", "H -2.228 1.999 -0.440", "H -1.412 3.451 -1.661"], "saddle 4": ["O -0.638 -1.998 1.274", "Si -0.940 -0.276 1.107", "O -2.323 -0.302 2.038", "O 0.525 0.151 1.755", "O -1.363 1.527 0.787", "Si -2.075 2.636 1.804", "O -1.264 -0.332 -3.051", "P -0.620 0.289 -1.859", "O 0.959 0.282 -1.938", "O -0.992 1.761 -1.570", "O -1.006 -0.518 -0.565", "O -1.602 -3.006 -2.650", "O 0.034 -3.389 -0.700", "O 1.054 3.580 -0.940", "O 1.408 2.697 1.645", "O 2.138 -1.983 -1.310", "O 2.756 -1.287 1.167", "H -0.317 -2.307 2.133", "H -2.522 -1.166 2.427", "H 0.795 1.107 1.724", "H -1.725 3.978 1.283", "H -1.548 2.468 3.176", "H -3.549 2.490 1.808", "H 1.952 -0.760 1.414", "H 2.883 -2.334 -1.823", "H -1.218 1.785 -0.384", "H -1.544 -2.035 -2.848", "H -2.528 -3.166 -2.408", "H -0.270 -2.831 0.138", "H -0.654 -3.251 -1.451", "H 1.412 -0.605 -1.802", "H 0.385 2.954 -1.293", "H 0.887 -2.940 -1.008", "H 2.356 2.725 1.843", "H 1.328 3.026 0.715", "H 2.488 -1.743 -0.400", "H 1.840 3.441 -1.489", "H 3.499 -0.670 1.249"]}, "notes_on_the_results": {"doubts": ["For intermediate 2: a further imaginary mode of 102i cm⁻¹ remained, though it was pushed along that mode and relaxed again."]}, "run_times": ["search by a learned potential (OrbMol-v2) plus a model of solvation (38 atoms): 1,044 s on 32 vCPUs (AMD EPYC).", "convergence of saddles, with the descents to their ends, by B3LYP-D4 in C-PCM water, in PySCF, 8 runs (38 atoms): 429 to 2,482 s each on 16 vCPUs (AMD EPYC, Intel Xeon).", "relaxation of the lowest candidates by B3LYP-D4 in C-PCM water, in PySCF, 7 runs (38 atoms): 66 to 1,154 s each on 16 vCPUs (AMD EPYC, Intel Xeon).", "vibrations by B3LYP-D4 in C-PCM water, in PySCF, 16 runs (38 atoms): 885 to 1,312 s each on 32 vCPUs (AMD EPYC, Intel Xeon).", "def2-TZVPD single points in PySCF, in four functionals in SMD water, and in ωB97M-V also in C-PCM and a vacuum, 11 runs (38 atoms): 599 to 1,051 s each on 16 vCPUs (AMD EPYC, Intel Xeon).", "search by a learned potential (OrbMol-v2) plus a model of solvation, 5 runs (12 to 26 atoms): 74 to 1,265 s each on 16 vCPUs (AMD EPYC).", "relaxation of the lowest candidates by B3LYP-D4 in C-PCM water, in PySCF, 3 runs (6 to 12 atoms): 17 to 195 s each on 4 vCPUs (AMD EPYC).", "vibrations by B3LYP-D4 in C-PCM water, in PySCF, 3 runs (6 to 12 atoms): 21 to 177 s each on 4 vCPUs (AMD EPYC).", "relaxation of the lowest candidates by B3LYP-D4 in C-PCM water, in PySCF, 3 runs (14 to 26 atoms): 173 to 778 s each on 8 vCPUs (AMD EPYC, Intel Xeon).", "vibrations by B3LYP-D4 in C-PCM water, in PySCF, 3 runs (14 to 26 atoms): 196 to 778 s each on 16 vCPUs (AMD EPYC, Intel Xeon).", "def2-TZVPD single points in PySCF, in four functionals in SMD water, and in ωB97M-V also in C-PCM and a vacuum, 6 runs (6 to 26 atoms): 39 to 909 s each on 4 vCPUs (AMD EPYC).", "search by a learned potential (OrbMol-v2) plus a model of solvation, 2 runs (6 to 8 atoms): 18 to 161 s each on 4 vCPUs (AMD EPYC)."]}